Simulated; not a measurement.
{"formula": "Nd2Cu2O5", "space_group": "Pbam", "property": "relaxed structure and formation energy", "method": {"name": "r²SCAN", "program": "our DFT code", "known_error": "On compounds of trivalent lanthanides with 4f in the core in our tests, it missed measured volumes by 1.5% and five formation enthalpies by 0.1 eV per atom on average. Its competing phases and elements may have used any of our builds. Put on one zero, their energies agreed within 0.13 meV per atom in nine of ten, but about one magnetic run in fifty ended in another state."}, "notes": ["The hull is built from a list of measured and predicted phases of these elements, in the same method. Most of those were relaxed by a learned potential and then loosely by DFT, which in a few left the potential's cell as it was.", "A label such as O1 counts that element's sites, in the structure's order.", "The formation energy is relative to double hcp Nd, fcc Cu and O₂ molecules.", "Nd is calculated as trivalent, with its 4f electrons held in the core, so their moment and levels are left out. Its PAW file is pslibrary's, regenerated with an added f projector that was set by agreement with VASP.", "Holding 4f in the core leaves false steps in formation energy from one lanthanide to the next. In our tests against measurement, and relative to La₂O₃, the sesquioxides in plain r²SCAN are bound too weakly by 0.4 eV for each Pr, 0.25 for Nd and 0.1 for Sm, and too strongly by up to 0.1 for Tb to Er and 0.2 for Tm. Gd's and Lu's, with 4f in the valence, are 0.15 and 0.2 too weak on that scale. The steps are smaller in alloys. The energy above the hull mostly cancels these steps. A frozen 4f shell overstates the lanthanides' contraction. In our r²SCAN tests against measured cells, insulators' volumes were typically 2% too large with Pr or Nd and 1 to 2% too small with Dy to Tm, against 0.5% too large with Y, La or Lu.", "Its gap is called direct or indirect in the zone of the magnetic cell, which is twice as large as the crystal's primitive cell and folds its bands.", "r²SCAN can choose the wrong magnetic order, or give one to a crystal that really has none."], "caution": "Some of these results are doubtful; see the notes after them.", "structure": {"cell": {"a": 5.666, "b": 10.08, "c": 3.769}, "sites": [["Nd", "4g", 0.1505, 0.1491, 0], ["Cu", "4h", 0.1902, 0.4053, 0.5], ["O", "2b", 0, 0, 0.5], ["O", "4g", 0.2231, 0.3998, 0], ["O", "4h", 0.0857, 0.7067, 0.5]], "relaxed_in": "r²SCAN", "before_relaxation": {"source": "a measured one from the Crystallography Open Database", "space_group": "Pbam", "cell": {"a": 5.596, "b": 10.29, "c": 3.806}, "sites": [["Nd", "4g", 0.1776, 0.1436, 0], ["Cu", "4h", 0.2015, 0.4019, 0.5], ["O", "2b", 0, 0, 0.5], ["O", "4g", 0.219, 0.402, 0], ["O", "4h", 0.043, 0.723, 0.5]]}}, "values": {"formation_energy_eV_per_atom": -2.338, "energy_above_hull_meV_per_atom": 31, "band_gap_eV": 0.92, "gap_is_direct": false, "least_direct_gap_eV": 1.11, "density_g_per_cm3": 7.65, "volume_Å3_per_atom": 11.96, "magnetic_order_without_4f_moments": "antiferromagnetic", "kind_of_order_is_decided_in_this_method": true, "net_moment_without_4f_moments_μB_per_formula_unit": 0.0, "dimensions_of_bonding": 3, "is_polar": false, "nearest_neighbours_Å": {"Cu–O": 1.89, "Nd–O": 2.47}, "neighbours": {"Nd": "9 O at 2.47 to 2.73 Å [1 more O at 3.28 Å]", "Cu": "5 O (4 at 1.89 to 2.00 and 1 at 2.37 Å) and 1 Cu at 2.88 Å [CuO₅ square pyramid]", "O1": "2 Cu at 2.00 Å (180° apart) and 4 Nd at 2.56 Å", "O2": "2 Cu at 1.89 Å (168° apart) and 3 Nd (1 at 2.47, 1 at 2.56 and 1 at 2.61 Å)", "O3": "2 Cu at 1.93 and 2.37 Å and 4 Nd (2 at 2.47 and 2 at 2.73 Å)"}, "shortest_distances_of_other_pairs_Å": {"Nd–Cu": 3.2, "Nd–Nd": 3.46}, "lowest_mixture_of_other_formulas": [{"formula": "Nd2CuO4", "space_group": "I4/mmm", "share_of_atoms": 0.778, "formation_energy_eV_per_atom": -2.826, "structure_is_from": "the Materials Project"}, {"formula": "CuO", "space_group": "C2/c", "share_of_atoms": 0.222, "formation_energy_eV_per_atom": -0.771, "structure_is_from": "the Materials Project"}], "energy_above_that_mixture_meV_per_atom": 31}, "measured": ["Measured at an unlisted temperature: a = 5.596 Å, b = 10.290 Å and c = 3.806 Å (Chen et al., Inorganic Chemistry, 1995; COD 1001663). The relaxed volume is 1.8% smaller. In the measured cell, the relaxed fractional coordinates put every atom within 0.30 Å of its measured place."], "notes_on_the_results": {"notes": ["DFT reaches this structure both by itself and after a learned potential has taken the relaxation's first steps. No distortion of lower symmetry was looked for, except any that an order of spins or orbitals brings, so the crystal may be unstable against one.", "Through its 9 O, Nd shares faces with 5 Nd and 4 Cu, edges with 2 Cu, and corners with 8 Nd and 2 Cu. Through its 5 O, Cu shares faces with 4 Nd, edges with 2 Nd, and corners with 2 Nd and 5 Cu (Cu–O–Cu 158 to 180°).", "Another structure of this formula, one from Alexandria in space group C2/m, lies 5 meV per atom below the crystal. That structure has a formation energy of −2.344 eV per atom and 13.4 Å³ per atom, and is listed with 9 atoms in its primitive cell. On its own mesh of k-points, that structure's gap is 1.0 eV in r²SCAN (a full calculation may find another magnetic order, and a gap that differs by about 1 eV).", "The relaxed crystal is itself among the listed phases, one from the Materials Project, and the Materials Project or the COD lists a sample in its space group.", "Without a U, the gap in r²SCAN of a compound with moments on an open d shell can be several times too narrow."]}, "run_times": {"relaxation_and_ground_state": ["The learned potential PET-OMat, first guess at the structure, which DFT may not use (18 atoms): 10 s on 4 vCPUs (AMD EPYC).", "Our DFT code, r²SCAN single point, 6 runs (18 atoms): from 17 s (120 k-points, light settings) to 57 s (120 k-points, spin-polarised, light settings) on 4 vCPUs (AMD EPYC), summing to 3.2 min.", "Our DFT code, r²SCAN single point, 16 runs (spin-polarised): from 9 s (18 atoms, 162 k-points, light settings) to 56 s (36 atoms, 96 k-points) on 16 vCPUs (AMD EPYC), summing to 6.0 min.", "Our DFT code, r²SCAN relaxation, 5 runs (spin-polarised): from 17 s (18 atoms, 72 k-points, 5 steps) to 86 s (36 atoms, 96 k-points, 5 steps) on 16 vCPUs (AMD EPYC), summing to 3.5 min.", "Our DFT code, r²SCAN single point (18 atoms, 48 k-points, spin-polarised): 17 s on 4 vCPUs (AMD EPYC).", "Our DFT code, r²SCAN relaxation (18 atoms, 180 k-points, spin-polarised, 8 steps): 27 s on 16 vCPUs (AMD EPYC).", "Our DFT code, r²SCAN single point with band energies, 3 runs (36 atoms, 96 k-points, spin-polarised): from 37 s (bands at 10 k-points) to 1.8 min (bands at 88 k-points) on 16 vCPUs (AMD EPYC), summing to 3.6 min.", "Together these used 3.8 vCPU-hours."]}}